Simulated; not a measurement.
{"formula": "Ti8Si2C3N3", "space_group": "P-3m1", "property": "plasma frequency and Fermi velocity", "method": {"name": "r²SCAN", "program": "The DFT code and BoltzTraP2 26.3.1", "known_error": "In our tests on 28 metals, its plasma frequencies missed the measured ones by 13% in the median and were mostly too high, most of all in the magnets Fe and FeSn, at 1.7 and 2.6 times the measured."}, "notes": ["BoltzTraP2 interpolated the bands from 348 irreducible k-points. The sums over the Fermi surface are at 300 K, without spin–orbit coupling. The plasma frequency is Drude's, unscreened. All electrons are taken to have one mean free path λ, which isn't calculated. Correlations that make electrons heavier are left out."], "structure": {"cell": {"a": 3.028, "c": 22.568}, "sites": [["Ti", "2c", 0, 0, 0.1624], ["Ti", "2c", 0, 0, 0.3415], ["Ti", "2d", "1/3", "2/3", 0.0542], ["Ti", "2d", "1/3", "2/3", 0.4449], ["Si", "2d", "1/3", "2/3", 0.2517], ["C", "1a", 0, 0, 0], ["C", "2d", "1/3", "2/3", 0.8873], ["N", "1b", 0, 0, 0.5], ["N", "2d", "1/3", "2/3", 0.6078]], "relaxed_in": "r²SCAN", "starting_structure": "a calculated one from the Open Quantum Materials Database"}, "values": {"plasma_frequency_eV": 3.15, "rms_fermi_velocity_1e5_m_per_s": 3.66, "resistivity_times_mean_free_path_1e-16_ohm_m2": 20.7, "lowest_plasma_frequency_eV": 1.85, "highest_plasma_frequency_eV": 3.63, "resistivity_times_mean_free_path_along_best_axis_1e-16_ohm_m2": 16.0, "resistivity_times_mean_free_path_along_worst_axis_1e-16_ohm_m2": 49.6}, "ground_state": {"method": "r²SCAN", "program": "dft", "energy_above_hull_meV_per_atom": 45, "magnetic_order": "none"}, "notes_on_the_results": {"notes": ["The plasma frequency is 3.63 eV in the ab plane and 1.85 along c, with a root mean square of 3.15. On their own k-mesh, these sums have 0.32 states per eV and atom at the Fermi level.", "The resistivity times λ is 16.0 × 10⁻¹⁶ Ω m² in the ab plane and 49.6 along c, with a harmonic mean of 20.7."]}, "run_times": {"this_property": ["r²SCAN single point with band energies, 5 runs (16 atoms, 338 k-points): from 5 s (bands at 54 k-points) to 19 s (bands at 320 k-points) on 16 vCPUs (AMD EPYC), summing to 66 s.", "BoltzTraP2, band interpolation and Boltzmann transport, 3 runs (16 atoms): from 5 s (8 bands, 54 irreducible k-points) to 5 s (9 bands, 348 irreducible k-points) on 4 vCPUs (AMD EPYC), summing to 15 s.", "Together these used 19 vCPU-minutes."]}}